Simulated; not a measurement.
{"formula": "BaPd4Ge4", "space_group": "I4/m", "property": "optical response and colour of a metal", "method": {"name": "r²SCAN", "program": "dft", "known_error": "In our tests on 21 metals, its reflectance near 633 nm missed the measured one by 4 percentage points in the median, but by 19 to 28 in copper, TiN and AuAl₂, and in an earlier test by 38 in VN."}, "notes": ["The spectrum is that of independent particles, without local fields or spin–orbit coupling. The free electrons' damping isn't calculated, but taken as 0.1 eV. The transitions between bands are smeared by 0.1 eV, and their lifetimes, which would smooth peaks and dips, are left out.", "A reflectance is a flat surface's at normal incidence, and the colour is that of its mirror reflection in daylight. They and ε are means over polarisations. The film is free-standing and has that mean ε, and the sunlight is AM1.5G. The sphere is far smaller than the wavelength, and a value for a range is a mean over photon energy.", "The lowest plasmon is taken as the first energy at which ε₁ rises through zero with an ε₂ under 2, or under 5 if that zero is sharp. The strongest peak of energy loss can lie far higher. Over 8 eV ε₁ often grazes zero, so the plasmon can be many eV wide, and another zero could have counted. Its energy hasn't been tested against measurement."], "values": {"unscreened_plasma_energy_of_free_electrons_eV": 3.15, "least_unscreened_plasma_energy_over_polarisations_eV": 2.77, "polarisation_of_plasmon_and_onset": "across c", "lowest_plasmon_eV": 12.19, "interband_onset_eV": null, "reflectance_percent": {"450 nm": 50, "550 nm": 59, "633 nm": 63, "650 nm": 63}, "permittivity_at_633_nm": {"ε1": -9.9, "ε2": 24}, "interband_ε2": {"0.5 eV": 27, "0.75 eV": 33, "1 eV": 36, "1.25 eV": 38, "1.5 eV": 37, "2 eV": 22, "3 eV": 9.7, "5 eV": 6.6}, "plasmonic_quality_−ε1/ε2_at_633_nm": 0.41, "colour_CIELAB": {"L*": 81, "a*": 0, "b*": 9, "C*": 9}, "sunlight_absorbed_by_an_opaque_piece_percent": 41, "daylight_through_a_10_nm_film_percent": 25, "width_of_hyperbolic_range_eV": 0.0, "absorption_of_a_small_sphere_in_water_um2_per_um3": {"400 to 700 nm": 19, "700 to 1350 nm": 4.0}, "mean_interband_ε2_from_800_to_2500_nm": 35}, "structure": {"cell": {"a": 8.654, "c": 4.809}, "sites": [["Ba", "2a", 0, 0, 0], ["Pd", "8h", 0.1135, 0.382, 0], ["Ge", "8h", 0.1973, 0.659, 0]], "relaxed_in": "r²SCAN", "starting_structure": "a calculated one from the Alexandria database"}, "ground_state": {"method": "r²SCAN", "program": "dft", "energy_above_hull_meV_per_atom": 85, "magnetic_order": "none"}, "notes_on_the_results": {"notes": ["The free electrons' plasma energy is 3.15 eV (3.3 across c and 2.8 along c). The plasmon is given for light polarised across c, where the crystal conducts best. That polarisation's ε₁ first rises through zero at 0.51 eV, but with an ε₂ of 35 that is too damped to count as a plasmon. The lowest zero that is sharp, or has little loss, is the plasmon at 12.19 eV.", "Up to 8 eV, the mean ε₂ of the transitions between bands has a local peak of 39 at 1.3 eV. For light polarised across c, the ε₂ of the transitions between bands is already over 1 at 0.3 eV, the lowest energy that is looked at, so no onset is given. A clear window, in which it stays under 1 just above the plasmon, is looked for only where the plasmon lies under 5 eV.", "At 633 nm, by axis, ε is −4.7 + 20i across c and −20 + 33i along c. Depending on the polarisation, it reflects 58% across c and 74% along c, a contrast of 15 points by the unrounded values.", "The absorption of a small sphere of it in water has no strong, clear peak between 0.5 and 5 eV, but rises to 70 μm² per μm³ by 5 eV. The sphere's plasmon needs ε₁ near −3.5 and a small ε₂.", "From 2.90 eV to 4.15 eV, ε₁ is negative for one polarisation and positive for another, and that is the widest of several such stretches. But to count as hyperbolic it has to be larger in size than ε₂ in both, and no such range is 0.05 eV wide. Within that stretch it comes nearest at 3.12 eV, where ε is 0.94 + 9.8i across c and −4.9 + 10i along c."]}, "run_times": {"this_property": ["r²SCAN single point with independent-particle optics (9 atoms, 320 k-points, 80-point k-mesh for the optics, 147 bands, k·p interpolation between the k-points): 2.7 min on 4 vCPUs (Intel Xeon)."]}}